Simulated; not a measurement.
{"material": "amorphous Ni₆₇Si₃₃", "nominal_atomic_percent": {"Ni": 67, "Si": 33}, "how_its_cells_were_made": "The learned potential PET-MAD-S 1.6 cooled 6 melts of about 100 atoms (starting temperature 1600 to 1800 K) at 18 to 19 K/ps, with its pressure corrected to DFT's, to 45% of their starting temperature, and then to 300 K in a few ps. VASP, in r²SCAN at one k-point, without spin, then relaxed each glass's atoms and volume at 0 K. So fast a quench leaves more disorder than a real glass has, and the composition may really crystallise or unmix.", "cell": "Number 4 of 6. One cell's values scatter about the glass's.", "atoms_in_the_cell": {"Ni": 67, "Si": 33}, "structure": {"method": "A learned potential's quench, relaxed in r²SCAN by VASP.", "cubic_cell_side_angstrom": 10.326, "positions_angstrom": {"Ni": [[2.38, 2.78, 8.69], [2.54, 2.49, 2.31], [3.87, 8.36, 9.3], [3.46, 9.34, 6.92], [2.13, 0.07, 4.91], [0.19, 3.87, 7.68], [7.32, 1.37, 2.14], [2.22, 2.95, 5.76], [0.65, 8.9, 3.44], [0.02, 4.61, 3.38], [6.28, 1.1, 4.38], [0.01, 7.79, 9.64], [3.3, 6.74, 7.3], [4.1, 4.71, 9.08], [4.23, 2.83, 7.05], [7.3, 7.16, 4.33], [6.09, 8.82, 7.75], [4.77, 2.16, 9.43], [9.75, 0.64, 2.45], [0.13, 3.26, 10.11], [9.67, 10.15, 9.37], [0.5, 6.83, 1.62], [3.02, 8.75, 3.05], [8.02, 9.65, 0.93], [0.76, 2.17, 4.04], [4.37, 3.18, 4.07], [3.64, 5.34, 5.26], [8.67, 2.09, 8.43], [6.51, 5.41, 2.37], [1.2, 5.19, 5.59], [3.46, 0.68, 0.65], [8.08, 6.86, 0.42], [8.76, 6.28, 8.45], [6.62, 5.2, 9.19], [9.37, 6.1, 6.03], [5.42, 5.05, 6.96], [5.02, 2.48, 1.72], [8.46, 3.61, 1.8], [8.87, 8.01, 2.6], [8.37, 9.97, 7.19], [4.83, 7.09, 3.29], [2.38, 6.41, 9.82], [4.93, 6.55, 0.53], [6.1, 8.65, 10.26], [5.86, 9.69, 2.54], [0.64, 9.91, 7.01], [5.81, 0.8, 6.85], [7.98, 9.87, 3.69], [7.99, 4.71, 4.3], [1.22, 7.77, 5.8], [7.01, 2.78, 10.25], [0.89, 6.21, 7.83], [6.3, 3.21, 5.59], [3.98, 4.88, 2.28], [2.0, 8.83, 0.6], [6.97, 0.45, 9.1], [9.17, 8.52, 5.26], [3.97, 0.75, 3.16], [2.28, 0.07, 8.94], [5.38, 7.34, 5.95], [8.04, 4.2, 7.06], [10.12, 1.77, 6.34], [8.59, 2.2, 4.21], [1.63, 4.65, 1.33], [0.96, 1.04, 0.5], [4.78, 9.46, 4.8], [2.05, 6.46, 3.65]], "Si": [[8.74, 5.79, 2.31], [3.23, 3.31, 0.39], [2.88, 6.8, 1.63], [4.18, 1.32, 5.32], [5.54, 4.35, 0.61], [6.68, 7.7, 2.0], [10.22, 9.13, 1.17], [6.29, 3.07, 8.02], [8.6, 4.19, 9.35], [0.52, 1.55, 8.5], [0.26, 5.53, 9.95], [5.8, 0.66, 0.67], [8.01, 8.52, 9.05], [5.75, 5.32, 4.59], [4.64, 0.04, 8.74], [1.84, 0.31, 2.49], [0.25, 2.77, 1.97], [10.0, 0.2, 4.75], [3.32, 7.74, 5.1], [7.83, 1.7, 6.27], [9.75, 8.01, 7.36], [2.28, 4.17, 3.77], [2.58, 4.6, 7.34], [10.18, 6.83, 4.08], [4.24, 8.85, 1.21], [6.88, 9.22, 5.57], [1.83, 8.25, 8.29], [6.6, 3.16, 3.26], [5.25, 6.83, 8.49], [7.26, 6.35, 6.66], [9.77, 3.79, 5.47], [8.85, 1.49, 0.43], [2.44, 1.1, 6.98]]}}, "density": {"method": "The volume that VASP's r²SCAN gave after the learned potential's quench.", "known_error": "Against 31 measured amorphous metals it was 3% high on average, and its root-mean-square error in a change was 9%.", "g_per_cm3": 7.33}, "resistivity": {"method": "Calculated by the Kubo–Greenwood formula, in r²SCAN without spin, by our plane-wave PAW DFT code, at 500 eV on a shifted 3×3×3 mesh. The formula's delta function is broadened to a half-width of 0.1 eV at 1/e of its height. The conductivity is averaged over the axes. The structure is VASP's relaxed one, with no thermal motion, so the temperature enters only by the Fermi function. Spin–orbit coupling, localisation beyond the cell, and a real sample's impurities, voids and surfaces are left out.", "known_error": "It narrowly missed our bar on 93 measured amorphous metals with under 40% of Mn, Fe and Co. It was about 10% low on average, and the root-mean-square error of the logarithm was 26% (32% among films), against 53% for one constant. By a split made afterwards, the 71 that are based on transition metals give 21% against 28%, with 83% of clearly different pairs in the right order, where our bar is 85%. All ten that measure over 300 µΩ cm came out at 0.4 to 0.7 of that. Only one of the 93 held nitrogen, and none was a boride or phosphide of an early transition metal.", "cautions": ["Some of these results are doubtful; see the notes after them."], "at_300_k_microohm_cm": 138.0, "at_other_broadenings_microohm_cm": {"0.05 eV": 138.0, "0.2 eV": 143.0, "0.4 eV": 155.0}, "notes_on_the_results": {"cautions": ["In this cell, the program found no broadening at which the conductivity is level at 300 K.", "Among the checked alloys that were calculated at 100 to 200 µΩ cm, one constant did as well as this method (22%), so a small difference from another such alloy may not be real."]}}, "density_of_states": {"method": "Our sums over the same levels, in r²SCAN without spin, by our plane-wave PAW DFT code, each broadened by exp(−x²/s²) with s = 0.15 eV, and counting both spins.", "known_error": "It wasn't checked against measurements. A measured Sommerfeld coefficient is larger than the bare one, by the electrons' coupling to vibrations and spins.", "at_the_fermi_level_per_ev_and_atom": 0.48}, "run_times": ["r²SCAN ground state and Kubo–Greenwood sums in our DFT code (100 atoms): 163 s on 16 vCPUs (AMD EPYC)."]}